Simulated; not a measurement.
{"formula": "BiSc2IrO8", "space_group": "Cmmm", "property": "relaxed structure and formation energy", "method": {"name": "r²SCAN", "program": "The DFT code, and the DFT code for spin–orbit coupling, in r²SCAN's locally collinear form", "known_error": "On oxides and halides in our tests, it missed measured formation enthalpies by 0.07 eV per atom and volumes by 1% on average. Its competing phases and elements may have used any of our builds. Put on one zero, their energies agreed within 0.13 meV per atom in nine of ten, but about one magnetic run in fifty ended in another state."}, "notes": ["A learned potential took the relaxation's first steps, and DFT finished it. No distortion of lower symmetry was looked for, except any that an order of spins or orbitals brings, so the crystal may be unstable against one.", "The values with spin–orbit coupling rest on a further run, with no atom moved and the spins started along c. All the others leave it out. In our tests on four compounds of Pb, formation energies lay 0.12 eV per atom below measured enthalpies on average without the coupling, and 0.03 below with it.", "The hull is built from a list of measured and predicted phases of these elements, in the same method. Most of those were relaxed by a learned potential and then loosely by DFT, which in a few left the potential's cell as it was.", "In our tests the cohesive energies of 22 transition metals missed by 0.4 eV per atom on average, and a compound carries its elements' errors in proportion.", "Without spin–orbit coupling, which lowers free atoms of Tl, Pb, Bi and Po, the cohesive energy is too high.", "A label such as O1 counts that element's sites, in the structure's order.", "Our list of phases has no other structure of this formula, so none was compared.", "Its gap is called direct or indirect in the zone of the magnetic cell, which is twice as large as the crystal's primitive cell and folds its bands.", "The magnetic orders were compared without spin–orbit coupling, which is strong on Ir, and can change which is lowest.", "r²SCAN can choose the wrong magnetic order, or give one to a crystal that really has none."], "caution": "Some of these results are doubtful; see the notes after them.", "structure": {"cell": {"a": 6.674, "b": 6.835, "c": 6.43}, "sites": [["Bi", "2a", 0, 0, 0], ["Sc", "4l", 0, 0.5, 0.2544], ["Ir", "2d", 0, 0, 0.5], ["O", "4g", 0.3119, 0, 0], ["O", "4h", 0.2873, 0, 0.5], ["O", "8n", 0, 0.1889, 0.2697]], "relaxed_in": "r²SCAN", "before_relaxation": {"source": "a calculated one from the Alexandria database", "space_group": "Cmmm", "cell": {"a": 6.764, "b": 6.929, "c": 6.506}, "sites": [["Bi", "2a", 0, 0, 0], ["Sc", "4l", 0, 0.5, 0.2544], ["Ir", "2d", 0, 0, 0.5], ["O", "4g", 0.3152, 0, 0], ["O", "4h", 0.2884, 0, 0.5], ["O", "8n", 0, 0.1897, 0.273]]}}, "values": {"formation_energy_eV_per_atom": -2.131, "energy_above_hull_meV_per_atom": 0, "cohesive_energy_eV_per_atom": 5.48, "band_gap_eV": 0.85, "gap_is_direct": false, "least_direct_gap_eV": 0.88, "density_g_per_cm3": 7.01, "volume_Å3_per_atom": 12.22, "magnetic_order": "antiferromagnetic", "kind_of_order_is_decided_in_this_method": true, "net_moment_μB_per_formula_unit": 0.0, "formation_energy_with_spin_orbit_eV_per_atom": -2.1, "band_gap_with_spin_orbit_eV": 0.85, "dimensions_of_bonding": 3, "is_polar": false, "nearest_neighbours_Å": {"Ir–O": 1.92, "Sc–O": 2.06, "Bi–O": 2.08}, "neighbours": {"Bi": "6 O (2 at 2.08 and 4 at 2.16 Å) [BiO₆ octahedron, angles 73 to 107°]", "Sc": "6 O (2 at 2.06, 2 at 2.12 and 2 at 2.13 Å) [ScO₆ octahedron, angles 75 to 101°]", "Ir": "6 O (2 at 1.92 and 4 at 1.96 Å) [IrO₆ octahedron, angles 82 to 98°]", "O1": "2 Sc at 2.06 Å and 1 Bi at 2.08 Å", "O2": "1 Ir at 1.92 Å and 2 Sc at 2.12 Å", "O3": "1 Ir at 1.96 Å, 1 Sc at 2.13 Å and 1 Bi at 2.16 Å"}, "shortest_distances_of_other_pairs_Å": {"Sc–Sc": 3.16, "Bi–Ir": 3.21, "Sc–Ir": 3.69, "Bi–Sc": 3.72}, "lowest_mixture_of_other_formulas": [{"formula": "Bi3Ir3O11", "space_group": "Pn-3", "share_of_atoms": 0.472, "formation_energy_eV_per_atom": -1.102, "structure_is_from": "the Materials Project"}, {"formula": "Sc2O3", "space_group": "Ia-3", "share_of_atoms": 0.417, "formation_energy_eV_per_atom": -3.857, "structure_is_from": "the Materials Project"}, {"formula": "O2", "space_group": "C2/m", "share_of_atoms": 0.111, "formation_energy_eV_per_atom": -0.028, "structure_is_from": "the Materials Project"}], "energy_above_that_mixture_meV_per_atom": 0}, "notes_on_the_results": {"notes": ["Through its 6 O, Bi shares edges with 2 Ir, and corners with 8 Sc. Through its 6 O, Sc shares edges with 2 Sc, and corners with 4 Bi and 4 Ir. Through its 6 O, Ir shares edges with 2 Bi, and corners with 8 Sc.", "The formation energy is relative to rhombohedral Bi, hcp Sc (ferromagnetic in r²SCAN, unlike the real metal; the moments lower that metal by about 40 meV per Sc atom), fcc Ir and O₂ molecules.", "Spin–orbit coupling changes the gap by at most a third, and on average narrows the direct gaps by under a third of the least one, so the bands are taken not to be inverted by it.", "Without a U, the gap in r²SCAN of a compound with moments on an open d shell can be several times too narrow.", "The two runs' gaps are 0.85 eV with the coupling and 0.86 eV without it. The gap with the coupling is given as it stands, so its difference from the ground state's own gap includes the change of PAW data.", "With spin–orbit coupling, Ir's spin density can point many ways within each atom, and r²SCAN has no unique form for that. The run with it takes the locally collinear form, which follows the spin's direction at each point. The gap and Ir's spin can depend strongly on that choice, and on the code. The projected form, which is the DFT code's default and takes only the spin along one axis, tends to give narrower gaps, and the multicollinear form wider ones. None is known to be the most accurate. We haven't tested this form's energies or densities of states against another code."]}, "run_times": {"relaxation_and_ground_state": ["The learned potential PET-MAD, first guess at the structure, which DFT may not use (12 atoms): 16 s on 4 vCPUs (AMD EPYC).", "r²SCAN single point, 9 runs: from 7 s (12 atoms, 96 k-points, light settings) to 26 s (12 atoms, 256 k-points, spin-polarised) on 4 vCPUs (AMD EPYC), summing to 2.0 min.", "r²SCAN single point, 3 runs (24 atoms, spin-polarised): from 8 s (48 k-points, light settings) to 18 s (128 k-points) on 16 vCPUs (AMD EPYC), summing to 34 s.", "r²SCAN relaxation, 2 runs (spin-polarised): 17 s (12 atoms, 144 k-points, 6 steps) and 31 s (24 atoms, 72 k-points, 5 steps) on 16 vCPUs.", "r²SCAN single point with band energies, 3 runs (24 atoms, 128 k-points, spin-polarised): from 15 s (bands at 15 k-points) to 27 s (bands at 96 k-points) on 16 vCPUs (AMD EPYC), summing to 64 s.", "r²SCAN single point with band energies (24 atoms, 48 k-points, bands at 12 k-points, spin-polarised): 31 s on 16 vCPUs (Intel Xeon).", "r²SCAN+SOC single point with band energies (24 atoms, 48 k-points, bands at 12 k-points, with a search for the band edges over many further k-points): 2.2 min on 16 vCPUs (Intel Xeon).", "Together these used 92 vCPU-minutes."]}}